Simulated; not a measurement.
{"formula": "BeVF4", "space_group": "Cmcm", "property": "band gap", "method": {"name": "HSE06, without phonons or spin–orbit coupling", "program": "dft", "known_error": "In our tests on 44 magnetic insulators of 3d metals, HSE06 missed the measured gap, mostly an edge of absorption, by 0.7 eV on average, and was usually too wide."}, "notes": ["Whether the gap is direct is judged in the zone of the magnetic cell, which is twice as large as the crystal's primitive cell and folds its bands.", "Excitations within a partly filled d shell can absorb light far below this gap.", "The remaining notes are on the crystal's structure and ground state.", "r²SCAN+U can choose the wrong magnetic order, or give one to a crystal that really has none."], "structure": {"cell": {"a": 5.348, "b": 7.901, "c": 6.491}, "sites": [["Be", "4c", 0, 0.3586, 0.25], ["V", "4a", 0, 0, 0], ["F", "8f", 0, 0.2554, 0.0534], ["F", "8g", 0.2443, 0.4737, 0.25]], "relaxed_in": "r²SCAN+U (U = 1 eV on V)", "starting_structure": "a calculated one from the Alexandria database"}, "values": {"band_gap_eV": 4.63, "gap_type": "direct", "least_direct_gap_eV": 4.63, "sizes_of_the_largest_moments_within_atomic_spheres_μB": {"V": 2.27}}, "ground_state": {"method": "r²SCAN+U", "program": "dft", "energy_above_hull_meV_per_atom": 33, "band_gap_eV": 3.57, "magnetic_order": "antiferromagnetic"}, "run_times": {"this_property": ["HSE06 single point with band energies (24 atoms, 24 k-points, bands at 4 k-points, spin-polarised): 41 s on 16 vCPUs (Intel Xeon)."]}}